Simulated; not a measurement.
{"formula": "MoTe2", "space_group": "P6_3/mmc", "property": "a dopant's or impurity's charge states, levels and formation energy", "of": {"defect": "interstitial Fe"}, "series": ["Guests between the atoms in MoTe2 (P6_3/mmc)", "Fe between the atoms in different crystals"], "results": {"r²SCAN+rVV10": {"method": {"name": "r²SCAN+rVV10 supercell at one k-point, searched from several starting structures in PBEsol, corrected for its size, and set against HSE06's band edges, with the energies of the states that are stable or nearly so from a larger supercell of 114 atoms at four k-points", "program": "VASP 6.6.1 for the supercells and the alignment of the band edges, and our DFT code for the host's permittivities, gap in HSE06 and competing phases, with our own scripts for the search, the relaxations and the size correction", "known_error": "As it's run here, against 10 measured levels of interstitials (all in Si or Ge), this method was 0.08 eV off on average, or 7% of the gap (18% at worst), where guessing mid-gap is 27% off. Any that it didn't find in the gap (2) count as at its edge. That passed our mark. The tests of the method as it's run here weren't blind: the calculation, and our rules for which values count, were refined after results on those cases had been seen, though nothing was fitted to them. Formation energies were checked only for 8 interstitial 3d metals in Si, and were 0.43 eV (16%) from measured ones on average, and mostly too low.", "formation_energies": "They are VASP's, all lowered by 0.05 eV, which is our DFT code's difference from it on single points at a charge of +1, each with its own elements. That is because VASP's PAW files here are lighter."}, "values": {"host_band_gap_in_HSE06_eV": 1.19, "stable_charges": [1, 0, -1], "transition_levels": [{"charges": "+1/0", "above_valence_band_eV": 0.65, "below_conduction_band_eV": 0.54}, {"charges": "0/-1", "above_valence_band_eV": 1.13, "below_conduction_band_eV": 0.06}], "formation_energy_with_fermi_level_at_valence_band_top_eV": {"+2": 1.26, "+1": 0.74, "0": 1.39, "-1": 2.52, "-2": 4.26}, "formation_energy_with_fermi_level_in_mid_gap_eV": 1.34, "growth_for_these_energies": {"favours_the_defect": "most", "chemical_potentials_from_elements_at_0_K_eV": {"Fe": 0.0}, "in_equilibrium_with": ["elemental Fe"]}, "unpaired_electrons": {"+1": 3, "0": 2, "-1": 3}, "capture_of_a_carrier": {"check_of_the_relaxation_energy": {"method": "r²SCAN+rVV10 in VASP, on its own structures, corrected for each cell's size", "in_the_first_supercell_at_one_k_point_eV": 0.04, "in_114_atoms_with_four_k_points_eV": 0.03}, "charge_before": 0, "captures": "hole", "zero_phonon_line_eV": 0.65, "relaxation_energy_eV": 0.04, "mean_phonon_energy_meV": null, "huang_rhys_factor": null, "classical_barrier_to_nonradiative_capture_eV": null, "emission_peak_if_radiative_eV": 0.61, "emission_width_at_300_K_eV": 0.1}, "further_charges_may_be_stable": true}, "bader_charges": {"method": "Bader's partition of r²SCAN+rVV10's density in our DFT code, on VASP's structures and spins, in units of e. They are usually much smaller than formal charges.", "by_the_cell's_charge": {"+1": {"guest": 0.22, "nearest_neighbours": [{"element": "Mo", "count": 3, "mean_charge": 0.65, "in_the_perfect_crystal": 0.68}, {"element": "Te", "count": 6, "mean_charge": -0.28, "in_the_perfect_crystal": -0.34}]}, "0": {"guest": 0.18, "nearest_neighbours": [{"element": "Mo", "count": 3, "mean_charge": 0.63, "in_the_perfect_crystal": 0.68}, {"element": "Te", "count": 6, "mean_charge": -0.31, "in_the_perfect_crystal": -0.34}]}, "−1": {"guest": 0.19, "nearest_neighbours": [{"element": "Mo", "count": 3, "mean_charge": 0.61, "in_the_perfect_crystal": 0.68}, {"element": "Te", "count": 6, "mean_charge": -0.34, "in_the_perfect_crystal": -0.34}]}}}, "second_code": {"method": "Our DFT code repeated the stable states in r²SCAN+rVV10 as single points on VASP's structures and spins, with its own PAW files and its own energies of the elements. It then searched each for a lower electronic state, with the spin free and the atoms held. The structures, the band edges, any change in a larger supercell and any hydrogen-like estimate are taken from the first calculation, so those aren't checked.", "levels_above_valence_band": {"(+1/0)": {"VASP_eV": 0.65, "dft_eV": 0.65, "difference_as_percent_of_the_gap": 0.0}, "(0/−1)": {"VASP_eV": 1.13, "dft_eV": 1.13, "difference_as_percent_of_the_gap": 0.5}}, "formation_energy_from_the_elements_in_mid_gap": {"VASP_eV": 1.39, "dft_eV": 1.34, "difference_as_percent": -3.5}, "search_by_charge": {"+1": "It found no state more than 0.05 eV lower.", "0": "It found no state more than 0.05 eV lower.", "−1": "It found no state more than 0.05 eV lower."}}}, "HSE06": {"method": {"name": "HSE06 supercell at one k-point, with the atoms relaxed from where r²SCAN+rVV10 left them after a search in PBEsol, and also from where the other hybrid did, and corrected for its size, with r²SCAN+rVV10's changes of energy in a larger supercell of 114 atoms at four k-points", "program": "Our DFT code, after the semilocal runs in VASP 6.6.1, with our own scripts for the search, the relaxations and the size correction", "known_error": "As it's run here, against 9 measured levels of interstitials (all in Si or Ge), this method was 0.13 eV off on average, or 12% of the gap (28% at worst), where guessing mid-gap is 26% off. Any that it didn't find in the gap (2) count as at its edge. That missed our pass mark, since it lacked over a fifth of the levels. It gave no value for 1 more. The tests of the method as it's run here weren't blind: the calculation, and our rules for which values count, were refined after results on those cases had been seen, though nothing was fitted to them."}, "values": {"host_band_gap_eV": 1.21, "stable_charges": [2, 1, 0, -1], "transition_levels": [{"charges": "+2/+1", "above_valence_band_eV": 0.07, "below_conduction_band_eV": 1.14}, {"charges": "+1/0", "above_valence_band_eV": 0.47, "below_conduction_band_eV": 0.74}, {"charges": "0/-1", "above_valence_band_eV": 0.92, "below_conduction_band_eV": 0.29}], "capture_of_a_carrier": {"check_of_the_relaxation_energy": {"method": "r²SCAN+rVV10 in VASP, on its own structures, corrected for each cell's size", "in_the_first_supercell_at_one_k_point_eV": 0.03, "in_114_atoms_with_four_k_points_eV": 0.02}, "charge_before": 1, "captures": "electron", "zero_phonon_line_eV": 0.74, "relaxation_energy_eV": 0.03, "mean_phonon_energy_meV": null, "huang_rhys_factor": null, "classical_barrier_to_nonradiative_capture_eV": null, "emission_peak_if_radiative_eV": 0.71, "emission_width_at_300_K_eV": 0.09}}}, "DD-RSH-CAM": {"method": {"name": "DD-RSH-CAM supercell at one k-point, with the atoms relaxed from where r²SCAN+rVV10 left them after a search in PBEsol, and also from where the other hybrid did, and corrected for its size, with r²SCAN+rVV10's changes of energy in a larger supercell of 114 atoms at four k-points", "program": "Our DFT code, after the semilocal runs in VASP 6.6.1, with our own scripts for the search, the relaxations and the size correction", "known_error": "As it's run here, against 9 measured levels of interstitials (all in Si or Ge), this method was 0.23 eV off on average, or 20% of the gap (54% at worst), and mostly too high, where guessing mid-gap is 26% off. Any that it didn't find in the gap (2) count as at its edge. That missed our pass mark, since it lacked over a fifth of the levels. It gave no value for 1 more. The tests of the method as it's run here weren't blind: the calculation, and our rules for which values count, were refined after results on those cases had been seen, though nothing was fitted to them."}, "values": {"host_band_gap_eV": 1.14, "stable_charges": [2, -1], "further_charges_may_be_stable": true, "transition_levels": [{"charges": "+2/-1", "above_valence_band_eV": 0.77, "below_conduction_band_eV": 0.37}]}}}, "agreement": "The functionals r²SCAN+rVV10, HSE06 and DD-RSH-CAM agree that this defect can turn positive (a donor level) or negative (an acceptor level), but not on its charges: in r²SCAN+rVV10 it is stable at a charge of +1, 0 and −1; in HSE06 at +2, +1, 0 and −1; in DD-RSH-CAM at +2 and −1. A level counts here however deep it is, and needn't dope the crystal. Further charges may be stable in r²SCAN+rVV10 and DD-RSH-CAM. Of the levels that can be compared, (0/−1) differs most: r²SCAN+rVV10 and HSE06 put it 95% and 76% of the way up their gaps, and differ by 19% of the gap. These results aren't independent: the hybrids start from r²SCAN+rVV10's structures and spins, or from each other's, and try no other charge, and r²SCAN+rVV10 takes HSE06's band edges. At a charge of −1 their spins differ, with a net moment of 3 μB in r²SCAN+rVV10, 3 μB in HSE06 and 5 μB in DD-RSH-CAM.", "formation_energy_from_the_elements_in_mid_gap": {"about": "The guest comes from its element at 0 K, and any atom that it replaces returns to its own, so no compound limits their chemical potentials. The Fermi level is in the middle of HSE06's gap, and each method has its own lowest charge there. The elements have r²SCAN's structures and magnetic orders in each method, but for weak moments and moves worth under 0.05 eV, and any change that r²SCAN found in a larger supercell is added in each. Unless it's noted otherwise, the r²SCAN and rev-vdW-DF2 values are VASP's, shifted by our DFT code's difference from it on single points in r²SCAN. The HSE06 value comes from the same code and supercells as its levels, with no dispersion forces. The rev-vdW-DF2 value comes from single points in VASP on r²SCAN's structures and spins, at each charge within 0.5 eV of the lowest in r²SCAN. HSE06's and rev-vdW-DF2's formation energies haven't been checked against measurements. The charge in mid-gap is +1 in r²SCAN+rVV10, 0 in HSE06, +1 in rev-vdW-DF2. HSE06's value rests on elemental Fe, and a hybrid is poorly suited to a magnetic metal.", "r²SCAN+rVV10": {"program": "VASP, shifted towards our DFT code", "charge": 1, "energy_eV": 1.34}, "HSE06": {"program": "our DFT code", "charge": 0, "energy_eV": 1.25, "by_charge_with_fermi_level_at_valence_band_top_eV": {"+2": 0.71, "+1": 0.78, "0": 1.25, "−1": 2.17}}, "rev-vdW-DF2": {"program": "VASP, shifted towards our DFT code", "charge": 1, "energy_eV": 1.14}, "agreement": {"on_the_sign": "they agree", "spread_eV": 0.2, "spread_as_percent_of_the_mean_size": 16}}, "explaining_quantities": {"about": "These are for the first supercell, and the charges that came out stable, except those whose energy is only an estimate. Each functional relaxes from the last one's structure, and stops once it's predicted to gain under 8 meV more (16 in r²SCAN, after its first step), so distances may be a few hundredths of an Å off its own minimum, or still the last one's. One k-point can split bonds that should be equal, by as much as 6% for a soft centre in a narrow gap, and so a splitting of that size doesn't show a real distortion. A guest's move off its site may be false too. Orbitals are Kohn–Sham ones at the supercell's one k-point, which misses the band edges, and count from that functional's own valence-band top with no correction for the cell's charge, so they aren't transition levels. The nearest atoms needn't all be bonded.", "host_band_edges_on_r²SCAN+rVV10's_structure_with_the_mean_potentials_aligned": {"r²SCAN+rVV10": {"valence_band_top_eV": 0.0, "conduction_band_bottom_eV": 0.86}, "HSE06": {"valence_band_top_eV": -0.25, "conduction_band_bottom_eV": 0.94}}, "host_static_permittivity_in_r²SCAN_principal_values": [8.9, 20.4, 20.4], "r²SCAN+rVV10": {"moments_and_shares": "within VASP's atomic spheres", "by_charge": {"+1": {"nearest_atoms_Å": {"Mo": [2.37, 2.37, 2.37], "Te": [2.7, 2.7, 2.7, 2.7, 2.7, 2.7]}, "largest_move_of_a_host_atom_Å": 0.32, "the_cell's_moment_μB": 3, "moment_on_the_guest_μB": 2.29, "highest_filled_orbital": {"eV": -0.07, "percent_on_the_guest": 9}, "lowest_empty_orbital": {"eV": 0.38, "percent_on_the_guest": 29}}, "0": {"nearest_atoms_Å": {"Mo": [2.36, 2.37, 2.37], "Te": [2.66, 2.66, 2.67, 2.72, 2.73, 2.74]}, "largest_move_of_a_host_atom_Å": 0.33, "the_cell's_moment_μB": 2, "moment_on_the_guest_μB": 2.05, "highest_filled_orbital": {"eV": 0.46, "percent_on_the_guest": 29}, "lowest_empty_orbital": {"eV": 0.96, "percent_on_the_guest": 10}}, "-1": {"nearest_atoms_Å": {"Mo": [2.39, 2.39, 2.4], "Te": [2.65, 2.67, 2.67, 2.69, 2.71, 2.71]}, "largest_move_of_a_host_atom_Å": 0.35, "the_cell's_moment_μB": 3, "moment_on_the_guest_μB": 2.15, "highest_filled_orbital": {"eV": 0.87, "percent_on_the_guest": 9}, "lowest_empty_orbital": {"eV": 1.1, "percent_on_the_guest": 3}}}}, "HSE06": {"moments_and_shares": "Hirshfeld's and Voronoi's, in our DFT code", "by_charge": {"+2": {"nearest_atoms_Å": {"Te": [2.74, 2.74, 2.75, 2.75, 2.75, 2.75]}, "largest_move_of_a_host_atom_Å": 0.07, "the_cell's_moment_μB": 4, "moment_on_the_guest_μB": 3.48, "highest_filled_orbital": {"eV": -0.12, "percent_on_the_guest": 0}, "lowest_empty_orbital": {"eV": 1.16, "percent_on_the_guest": 10}}, "+1": {"nearest_atoms_Å": {"Mo": [2.36, 2.36, 2.36], "Te": [2.7, 2.7, 2.7, 2.7, 2.7, 2.7]}, "largest_move_of_a_host_atom_Å": 0.32, "the_cell's_moment_μB": 3, "moment_on_the_guest_μB": 2.61, "highest_filled_orbital": {"eV": -0.16, "percent_on_the_guest": 2}, "lowest_empty_orbital": {"eV": 0.77, "percent_on_the_guest": 27}}, "0": {"nearest_atoms_Å": {"Mo": [2.36, 2.37, 2.37], "Te": [2.66, 2.66, 2.66, 2.72, 2.72, 2.73]}, "largest_move_of_a_host_atom_Å": 0.32, "the_cell's_moment_μB": 2, "moment_on_the_guest_μB": 2.31, "highest_filled_orbital": {"eV": 0.23, "percent_on_the_guest": 20}, "lowest_empty_orbital": {"eV": 1.27, "percent_on_the_guest": 7}}, "-1": {"nearest_atoms_Å": {"Mo": [2.39, 2.39, 2.4], "Te": [2.65, 2.67, 2.67, 2.68, 2.7, 2.7]}, "largest_move_of_a_host_atom_Å": 0.35, "the_cell's_moment_μB": 3, "moment_on_the_guest_μB": 2.42, "highest_filled_orbital": {"eV": 0.74, "percent_on_the_guest": 7}, "lowest_empty_orbital": {"eV": 1.44, "percent_on_the_guest": 3}}}}, "DD-RSH-CAM": {"moments_and_shares": "Hirshfeld's and Voronoi's, in our DFT code", "by_charge": {"+2": {"nearest_atoms_Å": {"Te": [2.77, 2.77, 2.78, 2.78, 2.78, 2.78]}, "largest_move_of_a_host_atom_Å": 0.11, "the_cell's_moment_μB": 4, "moment_on_the_guest_μB": 3.68, "highest_filled_orbital": {"eV": -0.07, "percent_on_the_guest": 0}, "lowest_empty_orbital": {"eV": 1.09, "percent_on_the_guest": 10}}, "-1": {"nearest_atoms_Å": {"Mo": [2.42, 2.42, 2.43], "Te": [2.69, 2.7, 2.7, 2.71, 2.72, 2.72]}, "largest_move_of_a_host_atom_Å": 0.38, "the_cell's_moment_μB": 5, "moment_on_the_guest_μB": 3.54, "highest_filled_orbital": {"eV": 0.62, "percent_on_the_guest": 6}, "lowest_empty_orbital": {"eV": 1.39, "percent_on_the_guest": 0}}}}}, "structure": {"host": {"relaxed_in": "r²SCAN+rVV10", "relaxed_by": "our DFT code", "cell": {"a": 3.542, "c": 14.181}, "sites": [["Mo", "2c", "1/3", "2/3", 0.25], ["Te", "4f", "1/3", "2/3", 0.6235]], "starting_structure": "a measured one from the Crystallography Open Database"}, "defect_in_r²SCAN+rVV10": {"supercell_vectors_Å": [[10.627, 0.0, 0.0], [5.313, 9.203, 0.0], [0.0, 0.0, 14.181]], "the_16_nearest_atoms_from_the_guest_by_charge_Å": {"+1": [["Mo", 0.0, 2.37, 0.0], ["Mo", -2.05, -1.18, 0.0], ["Mo", 2.05, -1.18, 0.0], ["Te", 0.01, -2.05, 1.75], ["Te", 0.01, -2.05, -1.75], ["Te", 1.78, 1.03, -1.75], ["Te", -1.77, 1.03, -1.75], ["Te", 1.77, 1.03, 1.76], ["Te", -1.77, 1.03, 1.76], ["Mo", 3.56, 2.06, 0.0], ["Mo", -3.56, 2.08, 0.0], ["Mo", 0.02, -4.13, 0.0], ["Te", -3.61, -2.08, 1.92], ["Te", -3.61, -2.08, -1.91], ["Te", 3.63, -2.08, 1.91], ["Te", 3.63, -2.08, -1.9]], "0": [["Mo", -2.05, -1.18, 0.07], ["Mo", 0.0, 2.37, 0.07], ["Mo", 2.05, -1.18, 0.07], ["Te", 0.01, -2.05, -1.69], ["Te", -1.78, 1.04, -1.69], ["Te", 1.79, 1.04, -1.68], ["Te", 0.01, -2.04, 1.81], ["Te", -1.76, 1.03, 1.81], ["Te", 1.78, 1.03, 1.8], ["Mo", 0.02, -4.12, 0.07], ["Mo", -3.55, 2.08, 0.07], ["Mo", 3.58, 2.07, 0.07], ["Te", -3.62, -2.08, -1.83], ["Te", 0.02, 4.19, -1.83], ["Te", 3.64, -2.07, -1.83], ["Te", -3.62, -2.08, 1.98]], "-1": [["Mo", 2.05, -1.23, 0.04], ["Mo", -0.04, 2.39, 0.04], ["Mo", -2.08, -1.2, 0.04], ["Te", 1.77, 1.03, -1.69], ["Te", -0.01, -2.05, -1.71], ["Te", -1.79, 1.02, -1.7], ["Te", 1.76, 1.02, 1.76], ["Te", -0.01, -2.05, 1.77], ["Te", -1.78, 1.02, 1.77], ["Mo", 0.0, -4.11, 0.04], ["Mo", -3.56, 2.07, 0.04], ["Mo", 3.56, 2.07, 0.04], ["Te", 0.02, 4.18, -1.88], ["Te", 3.63, -2.07, -1.88], ["Te", -3.64, -2.09, -1.86], ["Te", 3.63, -2.07, 1.96]]}}}, "notes": {"on all the methods": ["Charges from +4 to −2 were calculated, in a supercell of 54 atoms whose images lie 10.6 Å apart. There, at one mean-value k-point, away from Γ, VASP relaxed 93 defect structures with PBEsol, and then, with r²SCAN+rVV10, the best at each charge that the defect held. A relaxation stops, often at its first step in the second functional, once it is predicted to gain under 4 meV more in the first or 8 meV in the second (16 after its first step), and that gain is counted. One that runs out of steps may have up to 50 meV left. The size correction (after Kumagai and Oba) uses a static permittivity of 9 to 20 by axis. That correction takes the crystal as uniform, and served for the search's comparisons of sites, structures and spins in PBEsol and r²SCAN+rVV10, and for relaxation energies. For the formation energies and levels it was then replaced, in each functional and supercell, by a like correction for a Gaussian charge in a stack of dielectric slabs, one for each layer, with 0.5 Å of vacuum between them and the same overall permittivities. That includes a dipole across the nearest gap between layers, whose size was matched to the far atoms' potentials. None of the tests against measurements used the slabs. Of the structures in PBEsol, 48 began from random places, at charges of +2, +1, 0 and −1, and eight of these came to no usable end. Where PBEsol left other forms near the best there, the lowest few were relaxed in r²SCAN+rVV10 too. Last, five in PBEsol began from the best structure of a nearby charge. That stage found no clearly lower state that is counted.", "Only its likeliest places and some random ones were calculated, so a lower one may have been missed.", "A guest that takes a host atom's site, and leaves that atom between the others, can count as this defect too, but the search often misses such forms. The values aren't compared with those of the two as separate defects, which may cost less.", "Only the nearest neighbours are listed, so longer bonds may be left out.", "Every value leaves out spin–orbit coupling, which in r²SCAN+rVV10 hardly changes the host's gap.", "The host was relaxed with its symmetry kept. On a coarser k-mesh that both codes took, VASP's gap with the supercell's PAW files differs from our DFT code's in HSE06 by −0.004 eV (−0.3%), and in DD-RSH-CAM by +0.008 eV (+0.7%).", "DD-RSH-CAM's share of exact exchange comes from the electronic permittivity in r²SCAN, and wasn't made self-consistent. Fitted to the screening in the random-phase approximation on r²SCAN's bands, its inverse range is 1.32 Å⁻¹.", "The search can still miss a lower structure. In 91 settled defects of a random sample, twelve further random starting structures at each charge that they held lowered the least energy at some Fermi level by over 0.1 eV in 11, in r²SCAN's first supercell. The median of those falls was 0.4 eV (17% of the gap), and the largest 1.9 eV. Counting unstable charges too, 27 of 424 states fell by over 0.1 eV. This record's values include no such further random structures.", "To scale any error here, 0.1 eV is 8.4% of this crystal's gap in HSE06. The tests and other runs of ours that the methods' notes cite mostly used earlier builds of the programs."], "on r²SCAN+rVV10": ["At a charge of −2, HSE06's search found another spin lower, by up to 1.37 eV. That may not have been run or counted in r²SCAN, so its energy there may be too high, and a level wrong or missing.", "Aligned by the mean electrostatic potential, HSE06's valence-band top lies 0.25 eV below r²SCAN+rVV10's, and its conduction-band bottom 0.08 eV above r²SCAN+rVV10's, whose gap is 0.86 eV with the supercell's settings. Unless it is said below, a deep level stays put while those edges move, so its depth changes by that edge's shift.", "With r²SCAN+rVV10, VASP also relaxed the states that are stable or nearly so in a larger supercell, of 114 atoms whose images lie 15.4 Å apart, and corrected them likewise. That changed their energies by −0.02 eV at +2, −0.23 eV at +1, −0.22 eV at 0 and −0.23 eV at −1. In that cell they and the perfect crystal were last relaxed with four k-points in place of one, which by itself changed their energies by up to 0.01 eV. The results include those changes, while the structures and the relaxation that follows a capture are the first cell's. Any other charge takes the change of the nearest one that was repeated. Counting from the valence-band top, the first cell alone gave (+1/0) at 0.64 eV; (0/−1) at 1.14 eV. A still larger cell might move the formation energy by up to as much again, either way.", "At a charge of +1, with three unpaired electrons and 80% of the atoms' spin on one Fe, it has 3 Mo at 2.37 Å and 6 Te at 2.70 Å. At a charge of 0, with two unpaired electrons and 85% of the atoms' spin on one Fe, it has 3 Mo at 2.37 Å and 6 Te at 2.66 to 2.74 Å. At a charge of −1, with three unpaired electrons and 67% of the atoms' spin on one Fe, it has 3 Mo at 2.39 Å and 6 Te at 2.65 to 2.71 Å.", "At a charge of 0 the defect can capture a hole from the valence-band top, which frees 0.65 eV. The atoms then move, by 1.2 amu^½ Å in mass-weighted distance, and give 0.04 eV to phonons, so the emission peaks at 0.61 eV. They relax too little within the cell for the phonons' energy to be told from noise, but by a classical estimate the band is 0.10 eV wide at half its height at 300 K. As it came, that energy is 21 meV, for a Huang–Rhys factor of 1.7, which is only for information. The two states' parabolas cross 2.6 eV up, which is the classical barrier to capture without light. Any error in HSE06's gap passes into these energies. This isn't the light of a transition within Fe's own d or f shells, which wasn't calculated. With so little relaxation the barrier can't be told from noise either. In our tests of an earlier version of this method in GaN, emission peaks were 0.15 to 0.9 eV too low, or 4 to 26% of its gap.", "Each layer's mean position in its plane was held, since in a supercell one defect can make whole layers slide, as it couldn't in a large crystal. Where Fe has a partly filled d or f shell, its levels are less sure, since r²SCAN misplaces such a shell.", "These numbers aren't settled, and are only for information. With the Fermi level at the valence-band top, the formation energy came out at 3.60 eV at a charge of +4.", "At a charge of −2, where it isn't stable, the last carriers may be the band's own, which only so small a cell holds near the defect. The level (0/−1) lies inside r²SCAN's own conduction band, and would leave the gap if it moved with that edge to HSE06's. The level (0/−1) lies so near the conduction-band bottom that the charge −1 may not be stable.", "The chemical potentials rest on energies at 0 K in r²SCAN+rVV10, by our DFT code, of the elements, the host and any competing phases, each relaxed within its symmetry and searched for lower magnetic states in small cells. Those phases were picked from lists of known and predicted crystals by earlier calculations and learned potentials' estimates, so one may have been missed. Unmeasured cells that seem to be only the host with a little of the guest weren't counted."], "on HSE06": ["Our DFT code then relaxed the perfect cell and nine of the defect's structures in HSE06, on the same lattice but without dispersion forces. The perfect cell's atoms moved by up to 0.02 Å, which gained 0.14 eV, and the defect's structures were given the same moves beforehand. The valence-band top and the gap of 1.21 eV are HSE06's by our DFT code for the crystal's own cell, whose atoms were relaxed likewise, but on a k-mesh and with its symmetry kept. That widened the gap by 0.02 eV.", "At each structure's end our DFT code searched for a lower electronic state, with the net spin free. The atoms were held in that search, so it can miss a state that is lower only once they have moved. At a charge of −2 the state that counts is that search's, with four unpaired electrons, and lies 1.37 eV below the state with no net spin from which the search began, which is part of its gain on relaxing.", "At a charge of −1 the defect was also relaxed from the structure and spin that it has in DD-RSH-CAM, which gave no clearly lower state that it holds tightly.", "With r²SCAN+rVV10, VASP also relaxed the states that are stable or nearly so in a larger supercell, of 114 atoms whose images lie 15.4 Å apart, and corrected them likewise. That changed their energies by −0.02 eV at +2, −0.23 eV at +1, −0.22 eV at 0 and −0.23 eV at −1. In that cell they and the perfect crystal were last relaxed with four k-points in place of one, which by itself changed their energies by up to 0.01 eV. HSE06 wasn't run in that cell, and its energies at those charges are given the same changes. Any other charge takes the change of the nearest one that was repeated.", "As the Fermi level rises through the gap, the defect's charge goes from +2 to +1, then 0, then −1. (+2/+1) lies 0.07 eV above the valence-band top and 1.14 eV below the conduction-band bottom. (+1/0) lies 0.47 eV above the valence-band top and 0.74 eV below the conduction-band bottom. (0/−1) lies 0.92 eV above the valence-band top and 0.29 eV below the conduction-band bottom.", "Counting from the valence-band top, the study from r²SCAN+rVV10's energies, in HSE06's gap of 1.19 eV on r²SCAN's structure, has (+1/0) at 0.65 eV; (0/−1) at 1.13 eV.", "At a charge of +2, with four unpaired electrons and 80% of the atoms' spin on one Fe, it has 6 Te at 2.75 Å. At a charge of +1, with three unpaired electrons and 85% of the atoms' spin on one Fe, it has 3 Mo at 2.36 Å and 6 Te at 2.70 Å. At a charge of 0, with two unpaired electrons and 74% of the atoms' spin on one Fe, it has 3 Mo at 2.36 Å and 6 Te at 2.66 to 2.73 Å. At a charge of −1, with three unpaired electrons and 60% of the atoms' spin on one Fe, it has 3 Mo at 2.40 Å and 6 Te at 2.65 to 2.70 Å.", "In HSE06 some of the charge is in a band at a charge of +4, so that state is left out.", "The defect's own relaxation in HSE06 gained 0.03 eV at +2, 0.02 eV at +1, 0.01 eV at 0, 0.01 eV at −1 and 1.37 eV at −2.", "At a charge of +1 the defect can capture an electron from the conduction-band bottom, which frees 0.74 eV. The atoms then move, by 1.2 amu^½ Å in mass-weighted distance, and give 0.03 eV to phonons, so the emission peaks at 0.71 eV. They relax too little within the cell for the phonons' energy to be told from noise, but by a classical estimate the band is 0.09 eV wide at half its height at 300 K. As it came, that energy is 23 meV, for a Huang–Rhys factor of 1.2, which is only for information. The two states' parabolas cross 4.4 eV up, which is the classical barrier to capture without light. Any error in HSE06's gap passes into these energies. This isn't the light of a transition within Fe's own d or f shells, which wasn't calculated. With so little relaxation the barrier can't be told from noise either. This hybrid's light, as it's calculated here, wasn't checked against measurement.", "Each layer's mean position in its plane was held, since in a supercell one defect can make whole layers slide, as it couldn't in a large crystal. Where Fe has a partly filled d or f shell, its levels are less sure, since its starting structures and spins come from semilocal functionals, and a hybrid too can misplace such a shell. That near the valence-band top, and at so high a charge, (+2/+1) may not lie in the gap at all, given the error of the correction for the cell's size."], "on DD-RSH-CAM": ["Our DFT code then relaxed the perfect cell and ten of the defect's structures in DD-RSH-CAM, on the same lattice but without dispersion forces. The perfect cell's atoms moved by up to 0.02 Å, which gained 0.09 eV, and the defect's structures were given the same moves beforehand. The valence-band top and the gap of 1.14 eV are DD-RSH-CAM's by our DFT code for the crystal's own cell, whose atoms were relaxed likewise, but on a k-mesh and with its symmetry kept. That widened the gap by 0.01 eV. DD-RSH-CAM's share of exact exchange falls from 100% at short range to 6% at long range, which is the inverse of the crystal's electronic permittivity, and is half way between at 0.4 Å. Where a band edge is made of d levels whose shell isn't full, DD-RSH-CAM's gap can be far too wide: by 1 to 3 eV in the monoxides from MnO to NiO (Liu et al., 2020, J. Phys.: Condens. Matter 32, 015502). In our tests it is 0.7 eV too wide in TiO₂, whose shell is empty, and in LiCoO₂, whose cobalt has no moment, it is 6.5 eV where HSE06 gives 4.2.", "At each structure's end our DFT code searched for a lower electronic state, with the net spin free. The atoms were held in that search, so it can miss a state that is lower only once they have moved. At a charge of −1 the state that counts is that search's, with five unpaired electrons, and lies 0.06 eV below the state with three unpaired electrons from which the search began, which is part of its gain on relaxing. At a charge of −2 it found a state 2.61 eV lower, with a net moment of 6.0 μB, which isn't counted, since the host's atoms take moments in it.", "At a charge of −1 the defect was also relaxed from the structure and spin that it has in HSE06, which gave no clearly lower state that it holds tightly. At a charge of −2 the defect was also relaxed from the structure and spin that it has in HSE06, which gave no clearly lower state that it holds tightly.", "With r²SCAN+rVV10, VASP also relaxed the states that are stable or nearly so in a larger supercell, of 114 atoms whose images lie 15.4 Å apart, and corrected them likewise. That changed their energies by −0.02 eV at +2, −0.23 eV at +1, −0.22 eV at 0 and −0.23 eV at −1. In that cell they and the perfect crystal were last relaxed with four k-points in place of one, which by itself changed their energies by up to 0.01 eV. DD-RSH-CAM wasn't run in that cell, and its energies at those charges are given the same changes. Any other charge takes the change of the nearest one that was repeated.", "As the Fermi level rises through the gap, the defect's charge goes from +2 to −1. (+2/−1) lies 0.77 eV above the valence-band top and 0.37 eV below the conduction-band bottom. It takes more than one electron at once (negative U), and there the charge +1 lies 0.22 eV higher and 0 lies 0.00 eV higher.", "Counting from the valence-band top, the study from r²SCAN+rVV10's energies, in HSE06's gap of 1.2 eV, has (+1/0) at 0.65 eV; (0/−1) at 1.13 eV. That puts (+1/0) 0.54 eV and (0/−1) 0.06 eV below HSE06's conduction-band bottom.", "At a charge of +2, with four unpaired electrons and 85% of the atoms' spin on one Fe, it has 6 Te at 2.78 Å. At a charge of −1, with five unpaired electrons and 56% of the atoms' spin on one Fe, it has 3 Mo at 2.42 Å and 6 Te at 2.69 to 2.72 Å.", "In DD-RSH-CAM some of the charge is in a band at a charge of +4, so that state is left out.", "The defect's own relaxation in DD-RSH-CAM gained 0.08 eV at +2, 0.08 eV at +1, 0.08 eV at 0, 0.14 eV at −1 and 0.16 eV at −2.", "Each layer's mean position in its plane was held, since in a supercell one defect can make whole layers slide, as it couldn't in a large crystal. Where Fe has a partly filled d or f shell, its levels are less sure, since its starting structures and spins come from semilocal functionals, and a hybrid too can misplace such a shell."]}, "run_times": ["HSE06 single point, with a search for lower states, in our DFT code, 2 runs (54 to 55 atoms): 1,534 to 1,797 s each on 8 vCPUs (Intel Xeon).", "HSE06 relaxation, with a search for lower states, in our DFT code, 12 runs (54 to 55 atoms): 432 to 18,349 s each on 8 vCPUs (AMD EPYC, Intel Xeon).", "HSE06 band edges of the host in our DFT code, 2 runs (6 atoms): 13 to 50 s each on 16 vCPUs (Intel Xeon).", "HSE06 relaxation of the host's own cell in our DFT code (6 atoms): 12 s on 8 vCPUs (AMD EPYC).", "DD-RSH-CAM single point, with a search for lower states, in our DFT code (54 atoms): 1,806 s on 8 vCPUs (Intel Xeon).", "DD-RSH-CAM relaxation, with a search for lower states, in our DFT code, 11 runs (54 to 55 atoms): 585 to 24,936 s each on 8 vCPUs (AMD EPYC, Intel Xeon).", "DD-RSH-CAM band edges of the host in our DFT code, 2 runs (6 atoms): 21 to 59 s each on 16 vCPUs (Intel Xeon).", "DD-RSH-CAM relaxation of the host's own cell in our DFT code (6 atoms): 12 s on 8 vCPUs (AMD EPYC).", "HSE06 single point of a reference in our DFT code (1 atoms): 43 s on 8 vCPUs (AMD EPYC).", "r²SCAN+rVV10 single point, with a search for lower states, in our DFT code, 4 runs (54 to 55 atoms): 117 to 641 s each on 8 vCPUs (AMD EPYC, Intel Xeon).", "r²SCAN+rVV10 single point of a reference in our DFT code (1 atoms): 4 s on 8 vCPUs (AMD EPYC)."]}